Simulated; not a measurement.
{"formula": "Li6NBr3", "space_group": "P2_1/c", "property": "spin–orbit splittings at the band edges", "method": {"name": "r²SCAN with spin–orbit coupling", "program": "dft", "known_error": "In our tests on 11 semiconductors with no atom heavier than tellurium, r²SCAN's split-off energies were typically 5% under the measured ones (in Carrier and Wei, arXiv:cond-mat/0403409), while its gaps are usually too narrow, and its spin splittings have had only one test against measurement (Sakano et al., arXiv:1205.3005)."}, "notes": ["The bands, and so the gap, were made self-consistent with spin–orbit coupling, with no atom moved.", "The crystal has an inversion, which with time reversal keeps every level twofold, so no band's spins are split.", "The remaining notes are on the crystal's structure and ground state.", "A real form can lie above another if it is made at high pressure or temperature. DFT can also misrank two forms, as r²SCAN puts rutile above anatase, and hcp Co above bcc.", "The gap in r²SCAN is typically 20 to 30% too narrow, by our tests."], "values": {"r²SCAN_gap_without_the_coupling_eV": 2.89, "r²SCAN_gap_with_the_coupling_eV": 2.89, "valence_top_at": "Γ", "conduction_bottom_at": "Γ", "valence_spin_splitting_meV": 0, "valence_spin_splitting_coefficient_α_eV_Å": 0, "conduction_spin_splitting_meV": 0, "conduction_spin_splitting_coefficient_α_eV_Å": 0}, "structure": {"cell": {"a": 6.197, "b": 6.34, "c": 10.933, "beta": 124.35}, "sites": [["Li", "4e", 0.0793, 0.2359, 0.9207], ["Li", "4e", 0.2308, 0.6611, 0.4727], ["Li", "4e", 0.2909, 0.0768, 0.1953], ["N", "2a", 0, 0, 0], ["Br", "2d", 0.5, 0, 0.5], ["Br", "4e", 0.256, 0.0192, 0.7607]], "relaxed_in": "r²SCAN", "starting_structure": "a calculated one from the Materials Project"}, "ground_state": {"method": "r²SCAN", "program": "dft", "energy_above_hull_meV_per_atom": 17, "magnetic_order": "none"}, "notes_on_the_results": {"notes": ["Without the coupling, neither edge is a threefold level that lies clear of the other bands, so no split-off energy is given.", "The remaining notes are on the crystal's structure and ground state.", "Another structure of this formula, one from the Materials Project in space group Ibca, lies 9 meV per atom below the crystal."]}, "run_times": {"this_property": ["r²SCAN+SOC single point with band energies (20 atoms, 24 k-points, with a search for the band edges over many further k-points): 13 s on 16 vCPUs (AMD EPYC)."]}}